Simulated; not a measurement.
{"formula": "C7H7N13O7", "space_group": "P-1", "property": "relaxed structure and formation energy", "method": {"name": "r²SCAN+rVV10", "program": "dft", "known_error": "On molecular and organic crystals with hydrogen in our tests, none with a Hubbard U, it put 14 formation energies 0.1 eV per atom below their measured enthalpies, and made volumes 5% too small, on average. Its competing phases and elements may have used any of our builds. Put on one zero, their energies agreed within 0.13 meV per atom in nine of ten, but about one magnetic run in fifty ended in another state."}, "notes": ["The hull is built from a list of measured and predicted phases of these elements, in the same method. Most of those were relaxed by a learned potential and then loosely by DFT, which in a few left the potential's cell as it was.", "The formation energy leaves out zero-point energy, which matters with so much hydrogen, and in our tests those of compounds rich in N–H bonds lay 0.06 to 0.19 eV per atom below their measured enthalpies.", "The cohesive energy is relative to free atoms, and not to free molecules.", "An organic compound can lie far above the hull and still keep, since its bonds change only over high barriers.", "The groups are judged by their atoms' distances, and leave out bonds to metals.", "A label such as C1 counts that element's sites, in the structure's order.", "The formation energy is relative to graphite, H₂ molecules, O₂ molecules and N₂ molecules.", "Our list of phases has no other structure of this formula, so none was compared.", "In a crystal of molecules, the gap in r²SCAN+rVV10 was typically 35 to 45% narrower than by G₀W₀ in our tests."], "values": {"formation_energy_eV_per_atom": -0.123, "energy_above_hull_meV_per_atom": 471, "cohesive_energy_eV_per_atom": 4.61, "band_gap_eV": 2.43, "gap_is_direct": false, "least_direct_gap_eV": 2.45, "density_g_per_cm3": 1.99, "volume_Å3_per_atom": 9.47, "magnetic_order": "none", "covalent_groups_of_non_metals_per_formula_unit": {"C7H5N13O6": 1, "H2O": 1}, "dimensions_of_bonding": 0, "is_polar": false, "nearest_neighbours_Å": {"H–O": 0.97, "H–N": 1.02, "O–N": 1.23, "C–N": 1.31, "C–C": 1.4}, "neighbours": {"C1 and C7": "3 N at 1.34 to 1.35 Å", "C2 and C6": "2 N at 1.31 to 1.37 Å and 1 C at 1.45 Å", "C3": "2 C at 1.40 and 1.41 Å and 1 N at 1.42 Å", "C4 and C5": "1 N at 1.33 to 1.34 Å and 2 C at 1.40 to 1.45 Å", "H1": "1 N at 1.02 Å, facing 1 O at 1.83 Å (N–H···O 153°)", "H2 and H6": "1 N at 1.04 Å, facing 1 N at 1.76 to 1.88 Å (N–H···N 165 to 171°)", "H3": "1 O at 0.98 Å, facing 1 O at 1.84 Å (O–H···O 173°)", "H4": "1 O at 0.97 Å, facing 1 O at 2.25 Å (O–H···O 113°)", "H5": "1 N at 1.02 Å, facing 1 N at 2.30 Å (N–H···N 167°)", "H7": "1 N at 1.05 Å, facing 1 O at 1.64 Å (N–H···O 175°)", "O1, O2, O3, O4, O6 and O7": "1 N at 1.23 to 1.25 Å", "O5": "2 H at 0.97 and 0.98 Å (107° apart)", "N1, N10 and N11": "1 H at 1.02 to 1.05 Å, 1 C at 1.34 to 1.35 Å and 1 N at 1.34 to 1.35 Å (C–N–N 112 to 113°)", "N2": "2 O at 1.23 Å (124° apart) and 1 C at 1.42 Å", "N3 and N9": "1 H at 1.04 Å and 2 C at 1.35 to 1.37 Å (C–N–C 107°)", "N4, N5, N7, N8 and N13": "1 N at 1.33 to 1.35 Å and 1 C at 1.31 to 1.34 Å (N–N–C 104 to 118°)", "N6 and N12": "2 O at 1.23 to 1.25 Å and 1 N at 1.33 to 1.34 Å"}, "lowest_mixture_of_other_formulas": [{"formula": "C3H3O3N3", "space_group": "C2/c", "share_of_atoms": 0.824, "formation_energy_eV_per_atom": -0.711, "structure_is_from": "the Materials Project"}, {"formula": "N2", "space_group": "P4_2/mnm", "share_of_atoms": 0.176, "formation_energy_eV_per_atom": -0.047, "structure_is_from": "the Materials Project"}], "energy_above_that_mixture_meV_per_atom": 471}, "structure": {"cell": {"a": 8.337, "b": 8.748, "c": 9.876, "alpha": 83.43, "beta": 66.9, "gamma": 76.4}, "sites": [["C", "2i", 0.0036, 0.3138, 0.1491], ["C", "2i", 0.1222, 0.5475, 0.6529], ["C", "2i", 0.1742, 0.2692, 0.552], ["C", "2i", 0.2118, 0.4179, 0.5529], ["C", "2i", 0.308, 0.1975, 0.4254], ["C", "2i", 0.3512, 0.0444, 0.3628], ["C", "2i", 0.4499, 0.8634, 0.1974], ["H", "2i", 0.002, 0.1013, 0.2758], ["H", "2i", 0.0636, 0.4373, 0.8698], ["H", "2i", 0.2497, 0.8475, 0.9467], ["H", "2i", 0.3032, 0.6637, 0.9522], ["H", "2i", 0.4147, 0.6837, 0.3624], ["H", "2i", 0.4309, 0.1, 0.1265], ["H", "2i", 0.4749, 0.7131, 0.7364], ["O", "2i", 0.0012, 0.0868, 0.6225], ["O", "2i", 0.0948, 0.6953, 0.2583], ["O", "2i", 0.1391, 0.028, 0.0542], ["O", "2i", 0.2038, 0.1175, 0.8281], ["O", "2i", 0.2964, 0.7539, 0.8868], ["O", "2i", 0.3517, 0.4061, 0.0712], ["O", "2i", 0.4236, 0.4345, 0.8346], ["N", "2i", 0.0219, 0.7789, 0.7297], ["N", "2i", 0.0179, 0.2162, 0.6458], ["N", "2i", 0.0594, 0.5379, 0.8024], ["N", "2i", 0.0735, 0.2876, 0.0039], ["N", "2i", 0.1015, 0.694, 0.6055], ["N", "2i", 0.1395, 0.1392, 0.9619], ["N", "2i", 0.3498, 0.9109, 0.4376], ["N", "2i", 0.3566, 0.4362, 0.4356], ["N", "2i", 0.4105, 0.0205, 0.2149], ["N", "2i", 0.4105, 0.3034, 0.361], ["N", "2i", 0.4103, 0.8, 0.3344], ["N", "2i", 0.419, 0.3517, 0.9461], ["N", "2i", 0.4835, 0.1957, 0.9379]], "relaxed_in": "r²SCAN+rVV10", "before_relaxation": {"source": "a measured one from the Crystallography Open Database", "space_group": "P-1", "cell": {"a": 8.652, "b": 8.786, "c": 9.96, "alpha": 83.38, "beta": 66.14, "gamma": 76.5}, "sites": [["C", "2i", 0.0045, 0.3164, 0.1507], ["C", "2i", 0.1218, 0.5464, 0.6507], ["C", "2i", 0.1776, 0.2667, 0.5472], ["C", "2i", 0.2132, 0.4153, 0.5514], ["C", "2i", 0.311, 0.1938, 0.426], ["C", "2i", 0.3543, 0.0404, 0.3633], ["C", "2i", 0.4521, 0.8622, 0.1965], ["H", "2i", 0, 0.119, 0.274], ["H", "2i", 0.074, 0.448, 0.856], ["H", "2i", 0.2558, 0.8421, 0.9309], ["H", "2i", 0.3112, 0.683, 0.9428], ["H", "2i", 0.423, 0.692, 0.353], ["H", "2i", 0.429, 0.088, 0.137], ["H", "2i", 0.479, 0.71, 0.711], ["O", "2i", 0.0083, 0.0835, 0.6188], ["O", "2i", 0.0881, 0.6977, 0.2633], ["O", "2i", 0.137, 0.0324, 0.0567], ["O", "2i", 0.2032, 0.1202, 0.8313], ["O", "2i", 0.2945, 0.7567, 0.8808], ["O", "2i", 0.3494, 0.4017, 0.0772], ["O", "2i", 0.4251, 0.4341, 0.8413], ["N", "2i", 0.0166, 0.7745, 0.7292], ["N", "2i", 0.0231, 0.2143, 0.6418], ["N", "2i", 0.0634, 0.5355, 0.7989], ["N", "2i", 0.0722, 0.2916, 0.0063], ["N", "2i", 0.0971, 0.6903, 0.6033], ["N", "2i", 0.1382, 0.1427, 0.9646], ["N", "2i", 0.354, 0.9081, 0.4371], ["N", "2i", 0.3591, 0.432, 0.4386], ["N", "2i", 0.412, 0.0183, 0.2156], ["N", "2i", 0.4141, 0.2968, 0.3646], ["N", "2i", 0.415, 0.7965, 0.33], ["N", "2i", 0.419, 0.3493, 0.9507], ["N", "2i", 0.482, 0.1937, 0.9399]]}}, "measured": ["Measured at 173 K: a = 8.652 Å, b = 8.786 Å, c = 9.960 Å, α = 83.38°, β = 66.14° and γ = 76.50° (Xu et al., New Journal of Chemistry, 2019; COD 7058479). The relaxed volume is 4.4% smaller. In the measured cell, the relaxed fractional coordinates put every atom but H within 0.08 Å of its measured place, and every H within 0.25 Å. A measured place of H is often rough, above all where it was found with X-rays, which hardly see H and put it too near the atom that it is bonded to."], "notes_on_the_results": {"notes": ["DFT reaches this structure both by itself and after a learned potential has taken the relaxation's first steps. No distortion of lower symmetry was looked for, except any that an order of spins or orbitals brings, so the crystal may be unstable against one.", "The strongest bonds, judged by their lengths, form separate C₇H₅O₆N₁₃ and H₂O groups, and the shortest contact between those is H–O at 1.64 Å. Between atoms other than H it is O–N at 2.69 Å.", "No moments survive from a start with parallel spins.", "The band gap is indirect, from the zone-boundary point k = (0, 0, 0.5) to the zone-boundary point k = (0.5, 0, 0.5). The least direct gap lies at the zone-boundary point k = (0, 0, 0.5). Here k is in the reciprocal axes of the conventional cell."]}, "run_times": {"relaxation_and_ground_state": ["The learned potential PET-MAD, first guess at the structure, which DFT may not use (68 atoms): 50 s on 4 vCPUs (Intel Xeon).", "r²SCAN+rVV10 single point, 2 runs (68 atoms, 18 k-points, spin-polarised): 33 to 35 s each on 16 vCPUs (Intel Xeon).", "r²SCAN+rVV10 relaxation, 5 runs (68 atoms): from 22 s (18 k-points, 2 steps) to 2.2 min (12 k-points, 8 steps) on 16 vCPUs (Intel Xeon), summing to 5.3 min.", "r²SCAN+rVV10 single point with band energies, 2 runs (68 atoms, 18 k-points): 37 s (bands at 45 k-points) and 72 s (bands at 98 k-points) on 16 vCPUs (Intel Xeon).", "Together these used 2.3 vCPU-hours."]}}